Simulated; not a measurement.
{"formula": "BaGaPO", "space_group": "P3m1", "property": "band gap under pressure", "method": {"name": "r²SCAN, from cells of slightly less and more volume with the shape and atoms relaxed, at 0 K", "program": "dft", "known_error": "In our tests of r²SCAN on nine mostly stiff crystals without moments, the gap's dE/d ln V was on average 1.0 eV from the measured one and its dE/dP 7 meV per GPa, though a soft crystal's error per GPa can be many times that."}, "notes": ["The remaining notes are on the crystal's structure and ground state.", "The gap in r²SCAN is typically 20 to 30% too narrow, by our tests."], "caution": "Some of these results are doubtful; see the notes after them.", "structure": {"cell": {"a": 4.032, "c": 6.189}, "sites": [["Ba", "1a", 0, 0, 0], ["Ga", "1b", "1/3", "2/3", 0.4628], ["P", "1c", "2/3", "1/3", 0.5901], ["O", "1b", "1/3", "2/3", 0.1622]], "relaxed_in": "r²SCAN", "starting_structure": "a calculated one from the Open Quantum Materials Database"}, "values": {"gap_slope_with_pressure_meV_per_GPa": null, "gap_slope_with_log_volume_eV": null, "least_direct_gap_slope_with_log_volume_eV": -5.29, "hydrostatic_bulk_modulus_GPa": 66.2}, "ground_state": {"method": "r²SCAN", "program": "dft", "energy_above_hull_meV_per_atom": 71, "band_gap_eV": 1.98, "magnetic_order": "none"}, "notes_on_the_results": {"notes": ["With 2% less and more volume (steps of 0.02 in ln V), and the shape and atoms relaxed, the pressure changes by +1.39 and −1.26 GPa, which is a bulk modulus of 66.2 GPa. Each 1% of volume changes a by 0.30% and c by 0.40%.", "The r²SCAN gap changes by +1 meV when squeezed and by −63 meV when stretched. Those make no single slope, as the bottom of the conduction bands moves to another k-point when stretched. The squeezed side alone gives a dE/d ln V of −0.03 eV and the stretched side −3.14, and neither counts as a result.", "The least direct gap changes by +105 meV when squeezed and by −106 meV when stretched, so its dE/d ln V is −5.29 eV and its dE/dP is 79.8 meV per GPa."]}, "run_times": {"this_property": ["r²SCAN relaxation in a fixed cell, 5 runs (4 atoms, 450 k-points): from 14 s (2 steps) to 23 s (5 steps) on 4 vCPUs (Intel Xeon), summing to 87 s.", "r²SCAN single point with band energies, 3 runs (4 atoms, 144 k-points): from 7 s (bands at 46 k-points) to 10 s (bands at 63 k-points) on 4 vCPUs (Intel Xeon), summing to 25 s.", "Together these used 7.5 vCPU-minutes."]}}